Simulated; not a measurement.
{"formula": "MgTiTa", "space_group": "P4/nmm", "property": "Bader charges", "method": {"name": "r²SCAN, with Bader's analysis of the density", "program": "our DFT code", "known_error": "In our tests on over 100 crystals, our DFT code's and VASP's mean charges of an element differed by 0.01 e in the median, and by about 0.3 e at most, in perchlorates, where our DFT code's match a calculation with all the electrons."}, "notes": ["A Bader charge is not an oxidation state: in a salt it's usually smaller, and in an alloy it also counts how the atoms share the space.", "Our own script averages the atoms' charges, and gives any maximum of the density on a bond between two like atoms of a non-metal or metalloid to those atoms.", "Electrons between the atoms, as in an electride, count as an atom's unless the density has a maximum there.", "The values leave out spin–orbit coupling."], "values": {"mean_charges_e": {"Mg": 0.63, "Ti": 0.45, "Ta": -1.08}, "mean_basin_volumes_Å3": {"Mg": 14.9, "Ti": 17.2, "Ta": 25.5}}, "structure": {"origin_choice": 2, "cell": {"a": 3.285, "c": 10.681}, "sites": [["Mg", "2c", 0.25, 0.25, 0.0932], ["Ti", "2c", 0.25, 0.25, 0.7202], ["Ta", "2c", 0.25, 0.25, 0.4242]], "relaxed_in": "r²SCAN", "starting_structure": "a calculated one from the Alexandria database"}, "ground_state": {"method": "r²SCAN", "program": "our DFT code", "energy_above_hull_meV_per_atom": 69, "magnetic_order": "none"}, "run_times": {"this_property": ["Our DFT code, r²SCAN single point with Bader charges (6 atoms, 726 k-points): 50 s on 4 vCPUs (AMD EPYC)."]}}